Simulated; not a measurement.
{"formula": "Fr2Na3Br5", "space_group": "C2/m", "property": "spin–orbit splittings at the band edges", "method": {"name": "r²SCAN with spin–orbit coupling", "program": "dft", "known_error": "In our tests on 11 semiconductors with no atom heavier than tellurium, r²SCAN's split-off energies were typically 5% under the measured ones (in Carrier and Wei, arXiv:cond-mat/0403409), while its gaps are usually too narrow, and its spin splittings have had only one test against measurement (Sakano et al., arXiv:1205.3005)."}, "notes": ["The bands, and so the gap, were made self-consistent with spin–orbit coupling, with no atom moved.", "The crystal has an inversion, which with time reversal keeps every level twofold, so no band's spins are split.", "The remaining notes are on the crystal's structure and ground state.", "Nearly all the compounds of Fr from which the hull is built are copies of like elements' compounds, so a missing competing phase is likelier than usual.", "The gap of a halide in r²SCAN+rVV10 is typically 25 to 35% too narrow, by our tests.", "With spin–orbit coupling a gap in r²SCAN+rVV10 is usually too narrow, so it needn't be nearer the real one than the gap without."], "values": {"r²SCAN_gap_without_the_coupling_eV": 4.45, "r²SCAN_gap_with_the_coupling_eV": 4.33, "valence_top_at": "Γ", "conduction_bottom_at": "Γ", "valence_spin_splitting_meV": 0, "valence_spin_splitting_coefficient_α_eV_Å": 0, "conduction_spin_splitting_meV": 0, "conduction_spin_splitting_coefficient_α_eV_Å": 0}, "structure": {"cell": {"a": 16.142, "b": 4.633, "c": 11.408, "beta": 124.78}, "sites": [["Fr", "4i", 0.1761, 0, 0.7722], ["Na", "2a", 0, 0, 0], ["Na", "4i", 0.3835, 0, 0.6198], ["Br", "2d", 0, 0.5, 0.5], ["Br", "4i", 0.1879, 0, 0.3178], ["Br", "4i", 0.4286, 0, 0.0918]], "relaxed_in": "r²SCAN+rVV10", "starting_structure": "a guess, made by putting other elements into another crystal's structure, with its cell estimated from like compounds, by learned potentials and a fit to DFT's volumes"}, "ground_state": {"method": "r²SCAN+rVV10", "program": "dft", "energy_above_hull_meV_per_atom": 46, "magnetic_order": "none"}, "notes_on_the_results": {"notes": ["Without the coupling, neither edge is a threefold level that lies clear of the other bands, so no split-off energy is given."]}, "run_times": {"this_property": ["r²SCAN single point, 2 runs (10 atoms): 13 s (30 k-points) and 27 s (120 k-points) on 4 vCPUs (Intel Xeon).", "r²SCAN single point with band energies (10 atoms, 30 k-points, bands at 73 k-points): 7 s on 16 vCPUs (Intel Xeon).", "r²SCAN single point with band energies (10 atoms, 30 k-points, bands at 18 k-points): 23 s on 4 vCPUs (Intel Xeon).", "r²SCAN+SOC single point with band energies (10 atoms, 30 k-points, with a search for the band edges over many further k-points): 2.8 min on 16 vCPUs (Intel Xeon).", "Together these used 51 vCPU-minutes."]}}